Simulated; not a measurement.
{"formula": "Ca3IrAl3Si2", "space_group": "P-62m", "property": "plasma frequency and Fermi velocity", "method": {"name": "r²SCAN", "program": "The DFT code and BoltzTraP2 26.3.1", "known_error": "In our tests on 28 metals, its plasma frequencies missed the measured ones by 13% in the median and were mostly too high, most of all in the magnets Fe and FeSn, at 1.7 and 2.6 times the measured."}, "notes": ["BoltzTraP2 interpolated the bands from 112 irreducible k-points. The sums over the Fermi surface are at 300 K, without spin–orbit coupling. The plasma frequency is Drude's, unscreened. All electrons are taken to have one mean free path λ, which isn't calculated. Correlations that make electrons heavier are left out."], "values": {"plasma_frequency_eV": 3.65, "rms_fermi_velocity_1e5_m_per_s": 3.65, "resistivity_times_mean_free_path_1e-16_ohm_m2": 16.7, "lowest_plasma_frequency_eV": 2.75, "highest_plasma_frequency_eV": 4.03, "resistivity_times_mean_free_path_along_best_axis_1e-16_ohm_m2": 14.6, "resistivity_times_mean_free_path_along_worst_axis_1e-16_ohm_m2": 23.3}, "structure": {"cell": {"a": 6.87, "c": 4.355}, "sites": [["Ca", "3f", 0.4238, 0, 0], ["Ir", "1a", 0, 0, 0], ["Al", "3g", 0.7698, 0, 0.5], ["Si", "2d", "1/3", "2/3", 0.5]], "relaxed_in": "r²SCAN", "starting_structure": "a calculated one from the Alexandria database"}, "ground_state": {"method": "r²SCAN", "program": "dft", "energy_above_hull_meV_per_atom": 90, "magnetic_order": "none"}, "notes_on_the_results": {"notes": ["The plasma frequency is 4.03 eV in the ab plane and 2.75 along c, with a root mean square of 3.65. On their own k-mesh, these sums have 0.76 states per eV and atom at the Fermi level.", "The resistivity times λ is 14.6 × 10⁻¹⁶ Ω m² in the ab plane and 23.3 along c, with a harmonic mean of 16.7."]}, "run_times": {"this_property": ["r²SCAN single point with band energies, 2 runs (9 atoms, 324 k-points): 15 s (bands at 112 k-points) and 21 s (bands at 48 k-points) on 4 vCPUs.", "r²SCAN single point with band energies (9 atoms, 324 k-points, bands at 320 k-points): 11 s on 16 vCPUs (AMD EPYC).", "BoltzTraP2, band interpolation and Boltzmann transport, 2 runs (9 atoms, 3 bands): 6 s (48 irreducible k-points) and 6 s (112 irreducible k-points) on 4 vCPUs (Intel Xeon).", "Together these used 6.1 vCPU-minutes."]}}